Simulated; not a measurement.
{"formula": "LaSbS2Br2", "space_group": "P2_1/c", "property": "point defect", "of": {"defect": "Eu on La's site", "site": ["La", "4e", 0.3775, 0.6239, 0.256]}, "method": {"name": "r²SCAN+rVV10 supercell at one k-point, searched from several starting structures in PBEsol, corrected for its size, and set against HSE06's band edges", "program": "VASP 6.6.1, with our DFT code for the band edges and the permittivity, and pydefect 0.10.1 for the correction", "known_error": "Levels of a 4f shell weren't checked against measurement, but in r²SCAN Eu's lay 1.1 and 2.9 eV nearer the valence band, in two crystals, than an empirical model of spectra puts them; formation energies were 0.5 eV off for Schottky and Frenkel pairs, nearly all in halides, and a like calculation of neutral oxygen vacancies was 0.8 eV off."}, "notes": ["Charges from +2 to −2 were calculated, in a supercell of 96 atoms whose images lie 12.7 Å apart. There, at one mean-value k-point, away from Γ, VASP relaxed 18 defect structures with PBEsol, and then, with r²SCAN+rVV10, the best at each charge that the defect held. A relaxation stops, often at its first step in the second functional, once it is predicted to gain under 4 meV more in the first or 8 meV in the second, and that gain is counted. One that runs out of steps may have up to 50 meV left. The size correction (after Kumagai and Oba) uses a static permittivity of 9.7 to 13.4 by axis. Of two sites it is on the one that is lowest at a charge of 0, by 0.05 eV in PBEsol. Its other charges were started only there, and on another site its levels may differ.", "Where Eu has a partly filled d or f shell, its levels are less sure, since r²SCAN misplaces such a shell. Spin–orbit coupling is left out, though it is strong in the f shell of Eu.", "The remaining notes are on the crystal's structure and ground state.", "The gap in r²SCAN+rVV10 is typically 20 to 30% too narrow, by our tests."], "structure": {"cell": {"a": 8.796, "b": 9.226, "c": 17.235, "beta": 104.43}, "sites": [["La", "4e", 0.1125, 0.1307, 0.2354], ["La", "4e", 0.3775, 0.6239, 0.256], ["Sb", "4e", 0.2277, 0.6584, 0.9462], ["Sb", "4e", 0.2328, 0.0464, 0.9569], ["S", "4e", 0.0287, 0.6498, 0.4492], ["S", "4e", 0.1613, 0.6699, 0.8017], ["S", "4e", 0.1644, 0.0703, 0.8121], ["S", "4e", 0.4262, 0.6481, 0.4483], ["Br", "4e", 0.0532, 0.617, 0.1261], ["Br", "4e", 0.3375, 0.5668, 0.6573], ["Br", "4e", 0.3419, 0.1801, 0.6647], ["Br", "4e", 0.4223, 0.1208, 0.3685]], "relaxed_in": "r²SCAN+rVV10", "starting_structure": "a measured one from the Crystallography Open Database"}, "values": {"host_band_gap_eV": 2.99, "stable_charges": [0, -1], "transition_levels": [{"charges": "0/-1", "above_valence_band_eV": 1.2, "below_conduction_band_eV": 1.79}], "formation_energy_with_fermi_level_at_valence_band_top_eV": {"0": 0.39, "-1": 1.59}, "formation_energy_with_fermi_level_in_mid_gap_eV": 0.1, "growth_for_these_energies": {"favours_the_defect": "most", "chemical_potentials_from_elements_at_0_K_eV": {"Eu": -4.83, "La": -6.02}, "in_equilibrium_with": ["Br₂ gas at 1000 K and 1 bar", "solid Sb₂S₃ from the Materials Project", "solid EuBr₂ from the Materials Project", "solid Eu₂SbS₄ (structure by analogy)"]}, "unpaired_electrons": {"0": 6, "-1": 7}, "capture_of_a_carrier": {"charge_before": 0, "captures": "electron", "zero_phonon_line_eV": 1.79, "relaxation_energy_eV": 0.23, "mean_phonon_energy_meV": 23, "huang_rhys_factor": 10.3, "classical_barrier_to_nonradiative_capture_eV": 2.57, "emission_peak_if_radiative_eV": 1.55, "emission_width_at_300_K_eV": 0.27}}, "ground_state": {"method": "r²SCAN+rVV10", "program": "our DFT code", "energy_above_hull_meV_per_atom": 0, "magnetic_order": "none"}, "notes_on_the_results": {"notes": ["Aligned by the mean electrostatic potential, HSE06's valence-band top lies 0.31 eV below r²SCAN+rVV10's, and its conduction-band bottom 0.23 eV above r²SCAN+rVV10's, whose gap is 2.46 eV with the supercell's settings. These values leave out spin–orbit coupling, which narrows the ground state's gap by 0.07 eV. Unless it is said below, a deep level stays put while those edges move, so its depth changes by that edge's shift.", "At a charge of 0, with six unpaired electrons and 94% of the atoms' spin on one Eu, it has 3 S at 2.90 to 3.21 Å and 6 Br at 3.08 to 3.36 Å, where La had 3 S at 2.93 to 3.24 Å and 6 Br at 3.09 to 3.30 Å. At a charge of −1, with seven unpaired electrons and 98% of the atoms' spin on one Eu, it has 3 S at 2.95 to 3.35 Å and 6 Br at 3.12 to 3.36 Å, where La had 3 S at 2.93 to 3.24 Å and 6 Br at 3.09 to 3.30 Å.", "At a charge of 0 the defect can capture an electron from the conduction-band bottom, which frees 1.79 eV. The atoms then move, by 2.4 amu^½ Å in mass-weighted distance, and give 0.23 eV to phonons, so the emission peaks at 1.55 eV. Of that relaxation, 0.12 eV is the correction for the cell's size, mostly for the ions' polarisation beyond it. The motion and its forces are only those within the cell. By the forces that set off that motion, the phonons' mean energy is 23 meV, and so the Huang–Rhys factor is 10. That makes the band 0.17 eV wide at half its height in the cold, and 0.27 eV at 300 K. The two states' parabolas cross 2.6 eV up, which is the classical barrier to capture without light. Any error in HSE06's gap passes into these energies. Stiff modes rule the phonons' mean energy, so the Huang–Rhys factor is a lower bound. This isn't the light of a transition within Eu's own d or f shells, which wasn't calculated. The electron is taken from its band's edge, though by this method it first traps itself in this crystal, by 0.49 eV, which would lower the zero-phonon line by as much. In our tests in GaN, this method's emission peaks were 0.15 to 0.9 eV too low.", "Br₂ is taken as no richer than at 1000 K and 1 bar, and all else is at 0 K. With the Fermi level less than 1.39 eV below the conduction-band bottom its energy is below zero, so it would form until it had pushed the Fermi level back.", "Each charge's spin was set by Hund's rule. An electron that might trap itself beside it wasn't sought. Only the nearest neighbours are listed, so longer bonds may be left out. HSE06 often makes so wide a gap too narrow, by a few tenths of an eV or, in the widest, by over 2 eV, so levels may lie further from one edge or both than is given, and one just inside the true gap may be missed. The edges' error also passes into the formation energies of charged states, and of those with a shallow or localised carrier."]}, "run_times": {"this_property": ["Our DFT code, r²SCAN single point, 2 runs (48 atoms): 24 s (36 k-points) and 37 s (12 k-points) on 16 vCPUs.", "Our DFT code, r²SCAN single point with band energies, 2 runs (48 atoms, 12 k-points): 36 s (bands at 38 k-points) and 37 s (bands at 37 k-points) on 16 vCPUs (AMD EPYC).", "Our DFT code, HSE06 single point with band energies (48 atoms, 4 k-points, bands at 3 k-points): 15 min on 32 vCPUs (Intel Xeon).", "Our DFT code, r²SCAN single point with band energies (48 atoms, 16 k-points, bands at 4 k-points): 39 s on 16 vCPUs (Intel Xeon).", "Our DFT code, r²SCAN DFPT Γ-point phonons, permittivity and Born charges with their ground state (48 atoms, 12 k-points, further k-points of its own for the field's response): 15 min on 16 vCPUs (Intel Xeon).", "pydefect, finite-size charge corrections, 18 runs: 1 to 4 s each on 4 vCPUs (AMD EPYC), summing to 47 s.", "Its runs, timed or not, include those on the perfect crystal, and any on an element, but not those behind its hull of competing phases."]}}